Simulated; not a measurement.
{"film": "amorphous Ga–Zn oxide (Ga:Zn = 1:5)", "defect": "one added H", "method": "Plane-wave PAW DFT in VASP 6.6.1, with the potentials In_d, Ga_d_GW, Zn, O and H, at 450 eV, in a periodic amorphous cell of about 72 metal atoms, made self-consistent at the one k-point (¼, ¼, ¼). Each run begins with a rough one in PBEsol, which in a charged cell gives a BRMIX warning, as it starts from neutral atoms. Every run is a single point at a structure that r²SCAN relaxed in our DFT code, in a cell that a learned potential had quenched. A defect's structure is a minimum from a search about one site. It needn't be the lowest there, nor its charge the stable one. The cell has one defect for about 100 O, and a uniform background cancels any charge. Its O are matched to the perfect film's by the least movement, which also names any vacant site, and a distance from the defect is from the nearest of that site and its H. r²SCAN and LAK are meta-GGAs, and HSE06 is a screened hybrid. A quadrupole coupling, as NMR sees it, is C_Q = eQV_zz/h, where V_zz is the largest principal value in size of the electric field gradient at the nucleus, with the atoms at rest and no spin. η is that tensor's asymmetry, from 0 to 1, and near 1 the sign of C_Q means little. Q is 2.85783 for ²H, −25.58 for ¹⁷O, 772 for ¹¹⁵In, 107 for ⁷¹Ga and 122 for ⁶⁷Zn, in mb (Pyykkö, Mol. Phys. 116, 1328, 2018), the last good to 8%. The cores are frozen, so their polarisation is left out. The atoms described are any H, any hydroxyl's O, the nearest metal to any H on metal and, where electrons are trapped, the nearby metal or pair of metals whose spheres gain most s electrons in r²SCAN. Beside an H, those must also match the metals that hold the electrons in our DFT code. If that leaves no O or no metal, the most changed one is added, which is that within 4 Å whose 1s level the defect moves most, up or down. In, Ga and Zn count as bonded to O within 2.65, 2.35 and 2.5 Å, and to H within 2.45, 2.2 and 2.25, and H to O within 1.3.", "film's_making": "The film is modelled by 7 cubic, periodic and stoichiometric cells of 150 atoms, with no surface and no hydrogen of their own. A learned potential cooled each from a melt, at 30 K/ps from 1,900 to 700 K, at no pressure. Most compositions were cooled more slowly, but those like this one then tend to crystallise. 1 more of this film's cells was dropped for beginning to crystallise. r²SCAN relaxed the cells to zero pressure, though a cube keeps a shear stress of about 1 GPa, and aged them: it put a vacancy (neutral, and +2) or a proton at each O, or a hydride beside each metal atom, relaxed, undid that and relaxed again, and kept any form that was over 0.04 eV lower with no O–O or metal–metal bond. A wider search can still find lower ones. A sputtered or ALD film isn't made so, and its structure may differ.", "known_errors": "Against PySCF's r²SCAN with all electrons in 11 small molecules, the gradients at In, Ga and Zn were on average 10 to 12% too small with the usual potentials, and 2 to 4% with semicore ones, which free the next s and p shells. With either they were about 4% too small at O, and 3% too large at H. In four cells of amorphous InGaZnO₄, semicore potentials raised In's by 10%, Ga's by 9% and Zn's by 4%. No value here is corrected for that. In five defects' cells with the usual potentials, a cutoff of 600 eV or four k-points moved an element's in r²SCAN by under 1% on average. No larger cell was tried, and no second code has repeated a film.", "lab_check": "Against seven measured couplings of Zn, Ga and O in crystalline oxides and hydroxides, r²SCAN's median miss was 20%, which misses our bar of 15%, LAK's 20% and HSE06's 18%. r²SCAN's were 20 to 26% too small at three Ga, 43% at the one Zn, and up to 17% too large at three O. With semicore potentials, which we tried afterwards, its median miss was 18%. We found none at In or H, or in a film.", "series": "Quadrupole couplings: added H atoms in amorphous Ga–Zn oxide (Ga:Zn = 1:5)", "cell": {"name": "cell 3, site 84", "atoms_with_no_defect": "Ga12 Zn60 O78", "side_Å": 12.41, "film's_density_g/cm³": 5.27}, "charge": "−1", "hydrogen_is": "a hydroxyl", "atoms_within_4_Å_of_the_defect_or_described_below,_by_their_numbers_in_this_cell,_xyz_in_Å": "H 150: 0.00 0.00 0.00; O 92: 0.19 -0.70 0.65; O 141: -1.49 1.17 -1.40; Ga 9: 0.60 -2.35 -0.22; Zn 39: -1.55 -0.69 1.97; O 124: -1.35 1.32 1.91; Zn 24: 0.21 1.64 -2.18; Zn 20: 1.22 -0.52 2.44; Zn 23: -1.80 2.18 0.18; O 115: -0.76 -2.73 -1.32; O 72: 1.03 2.85 0.89; O 84: 2.23 -2.00 -1.06; Zn 34: 0.21 2.35 2.53; O 125: -2.05 -2.48 1.35; O 107: 2.90 -1.11 1.63; O 129: -0.27 -1.36 3.43; Zn 31: 3.63 -0.81 -0.28; Zn 54: 2.56 1.04 -2.54; Zn 37: 2.88 2.47 0.55; O 95: 1.24 -3.49 1.08; O 87: 3.66 1.04 -0.83; O 100: 1.20 1.02 3.63", "about_this_form": ["Its H is bonded as at charge +1, and metals nearby trap the two further electrons. Except in Ga-rich films with no In, such forms nearly always lie over their site's form at +1 in HSE06, even with the Fermi level at the conduction edge.", "The film doesn't go back once this defect is undone, so its changes include a lasting rearrangement."], "nuclei": [{"nucleus": "²H of atom 150", "is": "a hydroxyl's H", "neighbours_(and_how_many_O_each_metal_has)": "nearest O at 0.971 and 2.36 Å; its O has Ga at 1.91 Å (4 O), Zn at 2.08 Å (4 O), Zn at 2.18 Å (5 O)", "C_Q_MHz": {"r²SCAN": 0.282, "LAK": 0.283, "HSE06": 0.283}, "η": {"r²SCAN": 0.07, "LAK": 0.07, "HSE06": 0.07}}, {"nucleus": "¹⁷O of atom 92", "is": "a hydroxyl's O", "neighbours_(and_how_many_O_each_metal_has)": "Ga at 1.91 Å (4 O), Zn at 2.08 Å (4 O), Zn at 2.18 Å (5 O); H at 0.971 Å", "from_the_defect_Å": 0.97, "in_the_perfect_film": "Ga at 1.84 Å (4 O), Zn at 1.94 Å (4 O), Zn at 2.08 Å (5 O), Zn at 2.32 Å (5 O)", "moved_from_there_Å": 0.13, "in_the_perfect_film_in_r²SCAN": {"C_Q_MHz": 4.27, "η": 0.44}, "C_Q_MHz": {"r²SCAN": -6.58, "LAK": -6.77, "HSE06": -6.62}, "η": {"r²SCAN": 0.74, "LAK": 0.68, "HSE06": 0.77}}, {"nucleus": "⁶⁷Zn of atom 24", "is": "a metal with a share of the trapped electrons", "neighbours": "O at 1.92 and 2.15 Å; nearest metal Zn at 2.45 Å", "from_the_defect_Å": 2.73, "in_the_perfect_film": "O at 1.85, 1.95, 2.20, 2.25 and 2.32 Å; nearest metal Zn at 2.69 Å", "moved_from_there_Å": 3.74, "s_electrons_gained_in_r²SCAN": 0.15, "in_the_perfect_film_in_r²SCAN": {"C_Q_MHz": -32.5, "η": 0.37}, "C_Q_MHz": {"r²SCAN": -38.2, "LAK": -38.8, "HSE06": -40.1}, "η": {"r²SCAN": 0.97, "LAK": 0.97, "HSE06": 0.92}}, {"nucleus": "⁶⁷Zn of atom 54", "is": "a metal with a share of the trapped electrons", "neighbours": "O at 2.02, 2.03 and 2.24 Å; nearest metal Zn at 2.45 Å", "from_the_defect_Å": 3.75, "in_the_perfect_film": "O at 1.96, 1.97, 2.02 and 2.06 Å; nearest metal Zn at 2.90 Å", "moved_from_there_Å": 0.44, "s_electrons_gained_in_r²SCAN": 0.09, "in_the_perfect_film_in_r²SCAN": {"C_Q_MHz": -19.3, "η": 0.77}, "C_Q_MHz": {"r²SCAN": 21.4, "LAK": 22.0, "HSE06": 22.2}, "η": {"r²SCAN": 0.53, "LAK": 0.55, "HSE06": 0.57}}], "other_atoms_within_4_Å": {"columns": "the atom (and its neighbours), its distance from the defect in Å, C_Q in MHz in the perfect film in r²SCAN, the same here in r²SCAN, LAK and HSE06, and η here in r²SCAN", "rows": ["O 141 (Zn3) 2.36 4.81 4.54 4.28 4.63 0.53", "Ga 9 (4 O) 2.43 13.6 -21.7 -21.7 -22.7 0.12", "Zn 39 (5 O) 2.60 13.7 -18.1 -18.4 -18.8 0.65", "O 124 (GaZn3) 2.68 1.49 1.51 1.47 1.55 0.43", "Zn 20 (4 O) 2.78 28.3 27.4 28.0 27.9 0.53", "Zn 23 (4 O) 2.83 27.3 25.7 26.1 26.2 0.40", "O 115 (Ga2, was Ga2Zn) 3.12 4.26 -5.22 -4.81 -5.44 0.93", "O 72 (Zn3) 3.16 4.74 3.97 3.64 4.13 0.28", "O 84 (Ga2Zn) 3.18 4.62 4.51 4.18 4.71 0.42", "Zn 34 (4 O) 3.46 -19.8 -17.6 -17.8 -18.6 0.10", "O 125 (GaZn2, was GaZn3) 3.49 5.17 4.68 4.44 4.81 0.78", "O 107 (GaZn3) 3.51 -2.32 -2.66 -2.53 -2.74 0.97", "O 129 (Zn5) 3.70 2.49 2.48 2.32 2.60 0.24", "Zn 31 (4 O) 3.73 -14.3 -15.4 -15.6 -16.0 0.88", "Zn 37 (4 O) 3.83 20.9 17.8 18.3 18.3 0.88", "O 95 (Ga3) 3.85 6.20 6.03 5.67 6.25 0.21", "O 87 (Zn4) 3.89 2.05 -2.20 -2.07 -2.34 0.41", "O 100 (Zn4) 3.96 2.35 1.84 1.74 1.90 0.69"]}, "run_times": ["r²SCAN ground state, with core levels and field gradients, in VASP, 2 runs (150 to 151 atoms): 329 to 535 s each on 16 vCPUs (AMD EPYC).", "LAK ground state, with core levels and field gradients, in VASP (151 atoms): 471 s on 16 vCPUs (Intel Xeon).", "HSE06 ground state, with core levels and field gradients, in VASP (151 atoms): 2,283 s on 16 vCPUs (Intel Xeon)."]}